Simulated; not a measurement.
{"formula": "TbCuPb", "space_group": "P6_3mc", "property": "Seebeck coefficient against doping and temperature", "of": {"carriers": "electrons"}, "method": {"name": "Boltzmann equation at a constant relaxation time, on HSE06's bands without spin–orbit coupling, as our own script fitted them to its levels and r²SCAN's", "program": "Our DFT code and BoltzTraP2 26.3.1", "known_error": "In our tests on five undoped semimetals at 300 K, it had the wrong sign in two, and missed the measured coefficients by 8 to 79 μV/K, while it gave another, Fe₂VAl, a false gap of about 1 eV. In later tests with our DFT code on ScAs and WSi₂, whose bands overlap by over 1 eV, it had the right signs, and missed their small coefficients by up to 7 μV/K. Our only test on a doped crystal whose bands overlap by over 0.1 eV in r²SCAN was Cu₃SbSe₄, which is really a semiconductor, and there it missed measured coefficients by up to 370 μV/K. Those tests were with spin–orbit coupling."}, "notes": ["Each mass is that of one parabolic band with as many electrons and the same conductivity or Seebeck coefficient. Those are of the electrons alone, and count the undoped crystal's own among them.", "The values without an axis are for grains of all orientations side by side.", "While one sign of carrier conducts, the coefficient depends on how the relaxation time changes with energy, and not on its length. The second set of values has scattering in proportion to the density of states, which in doped crystals missed measurements by more, nearly always falling short, and sometimes had the wrong sign. Among undoped semimetals it had the measured sign in CoSi, NbP, NbAs, TaAs and ScAs, but on r²SCAN's bands not in Fe₂VAl.", "Doping only moves the Fermi level in the static crystal's bands, which is crude at 10²¹ per cm³. Phonon drag and polarons are left out, and whether the crystal can be so doped or so heated isn't calculated.", "The remaining notes are on the crystal's structure and ground state.", "A real form can lie above another if it is made at high pressure or temperature. DFT can also misrank two forms, as r²SCAN puts rutile above anatase, and hcp Co above bcc.", "Tb is calculated as trivalent, with its 4f electrons held in the core, so their moment and levels are left out. Its PAW file is pslibrary's, regenerated with an added f projector that was set by agreement with VASP.", "The ground state's values with spin–orbit coupling are our DFT code's without it, plus the changes that VASP finds in r²SCAN, since our DFT code can't add it with our PAW files that hold 4f electrons in the core."], "caution": "Some of these results are doubtful; see the notes after them.", "values": {"net_doping_per_cm3": [1e+18, 1e+19, 1e+20, 1e+21], "seebeck_coefficient_microvolt_per_K": {"300 K": [-11, -11, -11, -11], "600 K": [-20, -20, -21, -23], "900 K": [-26, -26, -28, -32]}, "seebeck_coefficient_with_scattering_by_density_of_states_microvolt_per_K": {"300 K": [10, 10, 9, 11], "600 K": [25, 25, 24, 21], "900 K": [36, 36, 35, 30]}, "seebeck_coefficient_by_axis_microvolt_per_K": {"a": {"300 K": [-10, -10, -10, -10], "600 K": [-19, -19, -20, -19], "900 K": [-25, -25, -26, -27]}, "c": {"300 K": [-13, -13, -14, -19], "600 K": [-25, -25, -27, -40], "900 K": [-33, -34, -37, -56]}}, "conductivity_over_relaxation_time_1e18_per_ohm_m_s": {"300 K": [96, 97, 99, 130], "600 K": [96, 97, 99, 120], "900 K": [97, 97, 99, 120]}, "conductivity_over_relaxation_time_by_axis_1e18_per_ohm_m_s": {"a": {"300 K": [120, 120, 130, 160], "600 K": [120, 120, 130, 150], "900 K": [120, 120, 120, 150]}, "c": {"300 K": [45, 45, 47, 65], "600 K": [46, 46, 47, 66], "900 K": [47, 47, 49, 67]}}, "undoped_seebeck_coefficient_microvolt_per_K": {"300 K": -11, "600 K": -20, "900 K": -26}, "undoped_seebeck_coefficient_with_scattering_by_density_of_states_microvolt_per_K": {"300 K": 10, "600 K": 25, "900 K": 36}, "undoped_seebeck_coefficient_by_axis_microvolt_per_K": {"a": {"300 K": -10, "600 K": -19, "900 K": -25}, "c": {"300 K": -13, "600 K": -24, "900 K": -33}}, "undoped_conductivity_over_relaxation_time_1e18_per_ohm_m_s": {"300 K": 96, "600 K": 96, "900 K": 97}, "undoped_conductivity_over_relaxation_time_by_axis_1e18_per_ohm_m_s": {"a": {"300 K": 120, "600 K": 120, "900 K": 120}, "c": {"300 K": 45, "600 K": 46, "900 K": 47}}, "undoped_carriers_of_each_sign_per_cm3": {"300 K": 4.3e+20, "600 K": 4.5e+20, "900 K": 4.8e+20}, "fermi_level_above_the_conduction_band_bottom_eV": {"300 K": [0.21, 0.21, 0.23, 0.38], "600 K": [0.2, 0.2, 0.22, 0.37], "900 K": [0.19, 0.19, 0.21, 0.36]}, "conductivity_mass_in_electron_masses": {"300 K": [0.33, 0.33, 0.34, 0.44], "600 K": [0.35, 0.35, 0.36, 0.45], "900 K": [0.38, 0.38, 0.39, 0.48]}, "seebeck_mass_in_electron_masses": {"300 K": [0.88, 0.88, 0.89, 0.97], "600 K": [0.91, 0.91, 0.92, 1.0], "900 K": [0.94, 0.94, 0.95, 1.0]}, "highest_power_factor_over_relaxation_time_1e10_W_per_m_K2_s": {"300 K": 1.6, "600 K": 6.4, "900 K": 13}, "doping_at_that_power_factor_per_cm3": {"300 K": 1e+21, "600 K": 1e+21, "900 K": 1e+21}, "seebeck_coefficient_at_that_power_factor_microvolt_per_K": {"300 K": -11, "600 K": -23, "900 K": -32}, "overlap_of_these_bands_eV": 1.08}, "structure": {"cell": {"a": 4.58, "c": 7.401}, "sites": [["Tb", "2a", 0, 0, 0], ["Cu", "2b", "1/3", "2/3", 0.1707], ["Pb", "2b", "1/3", "2/3", 0.7696]], "relaxed_in": "r²SCAN", "starting_structure": "a calculated one from the Materials Project"}, "ground_state": {"method": "r²SCAN", "program": "our DFT code", "energy_above_hull_meV_per_atom": 27, "magnetic_order_without_4f_moments": "none"}, "notes_on_the_results": {"notes": ["The bands are r²SCAN's, corrected by a fit to HSE06's own levels at 78 k-points. Near the edges the fit misses a point that is left out of it by about 16 meV, on average.", "The bands have an overlap of 1.08 eV, against an overlap of 0.90 eV in r²SCAN. A narrow gap or an overlap can change much with the method, and these results with it. The 4f electrons of Tb are held in the core. That leaves out their moments, which would scatter the carriers, and their levels, which may lie in the gap and trap them.", "Within 0.3 eV of their bottom, the conduction bands have minima at M (3 valleys). Valleys with a barrier of under 15 meV between them count as one.", "These bands leave out spin–orbit coupling, which our DFT code can't give with the PAW files that we made to hold 4f in the core. It would change the coefficient wherever it splits or moves a band's edge. In VASP's r²SCAN, the bands have an overlap of 0.94 eV with it, and an overlap of 0.92 eV without.", "BoltzTraP2 interpolated the bands from 668 k-points that symmetry leaves distinct, and misses further points in and around the overlap by about 3 meV.", "If the real crystal has a gap, even HSE06 may leave it too narrow or closed, since the structure was relaxed without one, which can move the bonds that set it.", "The undoped crystal's own electrons and holes change the coefficient by 10 μV/K or more up to 10²¹ per cm³ at 300 K, up to 10²¹ at 600 K and up to 10²¹ at 900 K, and the second set's often at heavier doping and lower temperature too. Those values hang on the overlap, and on giving electrons and holes the same relaxation time.", "The undoped values hang on the overlap, and the coefficient above all on the assumption that electrons and holes have the same relaxation time. At 300, 600 and 900 K the two sets disagree even in its sign, so the bands alone don't settle it.", "The highest power factor is sought among the dopings of 10¹⁷ to 10²¹ per cm³ that give the coefficient the carriers' own sign, and leave the Fermi level within 0.5 eV of the overlap. At 300, 600 and 900 K it is still rising at one of those limits. At 300, 600 and 900 K its coefficient is under 100 μV/K in size, so the carriers' own conduction of heat would leave a poor thermoelectric.", "The remaining notes are on the crystal's structure and ground state.", "The crystal lies 27 meV per atom above another structure of this formula, one built by analogy with a form of TbAuPb, in space group F-43m."]}, "run_times": {"this_property": ["Our DFT code, r²SCAN single point with band energies, 7 runs (6 atoms, 486 k-points): from 13 s (bands at 10 k-points) to 48 s (bands at 247 k-points) on 4 vCPUs (Intel Xeon), summing to 3.7 min.", "Gaussian-process model of a hybrid's correction to the bands, 4 runs: 1 to 2 s each on 4 vCPUs (AMD EPYC), summing to 5 s.", "Our DFT code, HSE06 single point with band energies, 3 runs (6 atoms, 75 k-points, light settings): from 1.9 min (bands at 20 k-points) to 5.2 min (bands at 28 k-points) on 16 vCPUs, summing to 9.6 min.", "BoltzTraP2, band interpolation and Boltzmann transport (6 atoms, 11 bands, 668 irreducible k-points): 34 s on 4 vCPUs (AMD EPYC).", "BoltzTraP2, band interpolation and search for valleys (6 atoms, 11 bands, 668 irreducible k-points): 27 s on 4 vCPUs (AMD EPYC).", "Together these used 2.9 vCPU-hours."]}}